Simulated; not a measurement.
{"formula": "Rb2NaBiF6", "space_group": "Fm-3m", "property": "effective masses", "method": {"name": "r²SCAN without spin–orbit coupling or phonons, as the bare bands' conductivity masses, averaged over each edge's carriers at 300 K", "program": "The DFT code and BoltzTraP2 26.3.1"}, "notes": ["The distance to the next band is the least at one k-point, among the states within 0.1 eV of the edge.", "Spin–orbit coupling on its heavy atoms can change the masses markedly.", "The remaining notes are on the crystal's structure and ground state.", "Without spin–orbit coupling, the gap in r²SCAN of a compound of Pb, Bi or Po can be far wider than the real one, as it is in PbTe and Bi₂Te₃.", "With spin–orbit coupling a gap in r²SCAN is usually too narrow, so it needn't be nearer the real one than the gap without."], "caution": "Some of these results are doubtful; see the notes after them.", "structure": {"cell": {"a": 8.983}, "sites": [["Rb", "8c", 0.25, 0.25, 0.25], ["Na", "4a", 0, 0, 0], ["Bi", "4b", 0.5, 0.5, 0.5], ["F", "24e", 0.2496, 0, 0]], "relaxed_in": "r²SCAN", "starting_structure": "a measured one from the Crystallography Open Database"}, "values": {"electron_mass_mₑ": 1.8, "electron_density_of_states_mass_mₑ": 6.8, "effective_density_of_conduction_states_at_300_K_per_cm3": 4.5e+20, "conduction_bottom_at": "L", "distance_to_the_next_conduction_band_eV": 0.28, "hole_mass_mₑ": 6.5, "hole_density_of_states_mass_mₑ": 17, "effective_density_of_valence_states_at_300_K_per_cm3": 1.8e+21, "valence_top_at": "W", "distance_to_the_next_valence_band_eV": 1.91}, "ground_state": {"method": "r²SCAN", "program": "dft", "energy_above_hull_meV_per_atom": 16, "magnetic_order": "none"}, "notes_on_the_results": {"notes": ["With spin–orbit coupling the conduction bottom is at Γ, so the electrons' masses may differ from these."], "on_the_method": {"known_error": "We have no test on bands as narrow as its holes', whose masses depend strongly on the functional, and whose real carriers often hop as small polarons."}}, "run_times": {"this_property": ["r²SCAN single point with band energies, 4 runs (10 atoms, 4×4×4 k-mesh): from 6 s (bands at 20 k-points) to 12 s (bands at 123 k-points) on 4 vCPUs (AMD EPYC), summing to 34 s.", "r²SCAN single point with band energies, 2 runs (10 atoms, 4×4×4 k-mesh, bands at 320 k-points): 11 to 15 s each on 16 vCPUs (AMD EPYC).", "BoltzTraP2, band interpolation and Boltzmann transport (10 atoms, 4 bands, 191 irreducible k-points): 5 s on 4 vCPUs (AMD EPYC).", "Together these used 9.5 vCPU-minutes."]}}